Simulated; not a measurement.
{"formula": "LaCe2UO8", "space_group": "Pmmm", "property": "electric field gradients and quadrupole couplings", "method": {"name": "r²SCAN+U (U = 1 eV on Ce and 1 eV on uranium)", "program": "dft", "known_error": "In our tests on 74 crystals, none a known magnet or with a U, 83 quadrupole couplings lay typically 10% from the measured ones, but small ones can be far off, and in four salts with nearly degenerate d orbitals Fe's Mössbauer splittings were mostly 1.6 to 3 times too large."}, "notes": ["The gradients are for atoms at rest. Vzz is the tensor's principal value of largest size. A coupling is the size of eQVzz/h, for the isotope's tabulated quadrupole moment Q (Stone, IAEA, INDC(NDS)-0833, 2021). A site's number counts its element's sites in the structure's order.", "Spin–orbit coupling is left out, which can move the gradients at and beside Ce and U. In our tests it moved some heavy elements' by next to nothing, and Bi's in Bi₂Se₃ by over half.", "The gradients are those of the magnetic state, whose order, uneven filling of the orbitals or slight distortion can give a site a gradient or an asymmetry that the structure's symmetry forbids. Where it makes a site's atoms differ, the largest is given. An NQR line leaves out the hyperfine field of that order, which would split it.", "The remaining notes are on the crystal's structure and ground state.", "The ground state's moments on uranium are the spins alone, without the orbital moments that spin–orbit coupling brings. The real moments on uranium, and their order, may be quite different, or they may vanish.", "In our tests on UO₂, CeO₂ and CeF₃, the gap in r²SCAN+U was about 1 to 3 eV too narrow (against the measured gaps in Chen and Kaltsoyannis, J. Phys. Chem. C 126, 11426, 2022; Lukens et al., Chemical Science, 2023; and Itoh et al., Journal of Luminescence, 2009).", "With spin–orbit coupling a gap in r²SCAN+U is usually too narrow, so it needn't be nearer the real one than the gap without.", "r²SCAN+U can choose the wrong magnetic order, or give one to a crystal that really has none."], "caution": "Some of these results are doubtful; see the notes after them.", "values": {"sites": {"La": {"Vzz_1e21_V_per_m2": -1.58, "asymmetry": 0.24, "Vzz_axis": "along a", "isotope": "139La", "quadrupole_coupling_size_MHz": 7.87, "highest_NQR_line_MHz": 1.68}, "Ce": {"Vzz_1e21_V_per_m2": null}, "U": {"Vzz_1e21_V_per_m2": null}, "O1": {"Vzz_1e21_V_per_m2": 1.2, "asymmetry": 0.32, "isotope": "17O", "quadrupole_coupling_size_MHz": 0.744, "highest_NQR_line_MHz": 0.219}, "O2": {"Vzz_1e21_V_per_m2": -1.01, "asymmetry": 0.05, "isotope": "17O", "quadrupole_coupling_size_MHz": 0.623, "highest_NQR_line_MHz": 0.187}, "O3": {"Vzz_1e21_V_per_m2": -1.46, "asymmetry": 0.69, "isotope": "17O", "quadrupole_coupling_size_MHz": 0.901, "highest_NQR_line_MHz": 0.251}}}, "structure": {"cell": {"a": 3.989, "b": 5.463, "c": 7.564}, "sites": [["La", "1a", 0, 0, 0], ["Ce", "2t", 0.5, 0.5, 0.252], ["U", "1c", 0, 0, 0.5], ["O", "2o", 0.5, 0.2649, 0], ["O", "2p", 0.5, 0.2388, 0.5], ["O", "4u", 0, 0.2504, 0.2734]], "relaxed_in": "r²SCAN+U (U = 1 eV on Ce and 1 eV on uranium)", "starting_structure": "a calculated one from the Alexandria database"}, "ground_state": {"method": "r²SCAN+U", "program": "dft", "energy_above_hull_meV_per_atom": 22, "magnetic_order": "antiferromagnetic"}, "notes_on_the_results": {"notes": ["In 10²¹ V/m², Vzz comes out as −8.35 (asymmetry 0.66) at Ce and +27.2 (asymmetry 0.83) at U. That isn't given as a value, since the f shell may be partly filled, and this calculation can't be relied on for which of its orbitals are filled.", "Where the asymmetry is near 1, Vzz's sign and axis say little.", "The remaining notes are on the crystal's structure and ground state.", "The electrons with a U may settle in several states, and this is the lowest that a search found in this cell."]}, "run_times": {"this_property": ["r²SCAN+U single point with electric field gradients (24 atoms, 128 k-points, spin-polarised): 67 s on 16 vCPUs (Intel Xeon)."]}}